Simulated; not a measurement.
{"formula": "Ca2BiInO6", "space_group": "P2_1/c", "property": "lattice thermal conductivity", "of": {"temperature_K": 300}, "method": {"name": "the phonons' Boltzmann equation with three-phonon, four-phonon and isotope scattering, and wave-like tunnelling between branches, on forces from r²SCAN", "program": "The DFT code, phono3py 4.13 and FourPhonon 1.3, with our own scripts for the force constants", "known_error": "In our test of r²SCAN near 300 K on 7 crystals with such strongly damped phonons, it was typically a factor of 1.4 from the measured value, and mostly too low."}, "notes": ["The crystal is taken as perfectly ordered, and any mixing of its elements on one kind of site, as in a solid solution, would usually lower the conductivity, and greatly if their masses differ widely.", "The conductivity is a mean over directions, for the perfect lattice as it is at 0 K, whether or not that survives to this temperature.", "The force constants were fitted to the forces in 70 randomly displaced supercells, with Born charges found by perturbation theory with r²SCAN.", "The strongest bonds set the cubic forces' share, which says little of a loosely held atom.", "The carriers' medians are weighted by the heat that each mode carries, and that of the free path needn't be the product of the other two. These medians follow whichever modes still carry the heat, so more scattering can raise them.", "Branches are counted from the lowest at each wavevector.", "The phonons' mesh has 315 wavevectors, and a listed mode's share of the heat is that of all its equivalent wavevectors together. The modes nearest Γ also stand for the longer waves that the mesh misses, so their shares, and those of the lowest frequencies, depend on the mesh. The four-phonon rates are sampled at random, so the lifetime and share of a mode that is scattered mostly that way can be far off.", "Tunnelling between branches is in the conductivity, and is left out of the shares of the heat and of the medians.", "An element's sites are numbered in the order in which the structure lists them.", "Wavevectors q are in the reciprocal axes of the conventional cell.", "The vibrations are calculated without spin–orbit coupling, which can shift them with such heavy atoms.", "The remaining notes are on the crystal's structure and ground state.", "The gap of an oxide of Zn, Cd, In or tetravalent Sn in r²SCAN is often half the real one."], "caution": "Some of these results are doubtful; see the notes after them.", "values": {"conductivity_W_per_m_K": 2.8, "conductivity_by_axis_W_per_m_K": {"a": 2.5, "b": 2.8, "c": 2.9}, "principal_conductivities_W_per_m_K": [2.5, 2.8, 3.1], "isotopically_pure_conductivity_W_per_m_K": 2.8, "conductivity_in_100_nm_grains_W_per_m_K": 2.1, "conductivity_by_axis_within_one_100_nm_grain_W_per_m_K": {"a": 2.0, "b": 2.1, "c": 2.2}, "frequency_below_which_heat_is_carried_in_100_nm_grains_cm-1": {"50%": 66, "90%": 309}, "percent_of_heat_by_the_lowest_three_branches_in_100_nm_grains": 63, "lattice_thermal_diffusivity_mm2_per_s": 1.1, "isochoric_heat_capacity_MJ_per_m3_K": 2.56, "heat_carriers": {"median_free_path_nm": 29, "median_speed_km_per_s": 3.0, "median_lifetime_ps": 7.6, "percent_of_heat_capacity_that_carries_half_the_heat": 0.37}, "frequency_below_which_heat_is_carried_cm-1": {"50%": 52, "90%": 250}, "percent_of_heat_by_frequency_cm-1": {"0 to 50": 44, "50 to 100": 33, "100 to 150": 6, "150 to 200": 4, "200 to 250": 3, "250 to 300": 3, "300 to 350": 1, "350 to 400": 1, "400 to 450": 1, "over 450": 4}, "percent_of_heat_by_branch": {"1": 24, "2": 23, "3": 27, "4": 2, "5": 2, "6": 1, "7 to 60": 22}, "modes_that_carry_the_most_heat": [{"branch": 3, "at": "q = (0, 1/7, 0)", "equivalent_wavevectors": 2, "frequency_cm-1": 52, "speed_km_per_s": 6.2, "lifetime_ps": 23, "percent_of_heat": 8.0}, {"branch": 3, "at": "q = (0, 0, 1/5)", "equivalent_wavevectors": 2, "frequency_cm-1": 48, "speed_km_per_s": 5.6, "lifetime_ps": 17, "percent_of_heat": 4.4}, {"branch": 3, "at": "q = (1/9, 0, 0)", "equivalent_wavevectors": 2, "frequency_cm-1": 46, "speed_km_per_s": 5.5, "lifetime_ps": 17, "percent_of_heat": 4.1}, {"branch": 1, "at": "q = (1/9, 0, −1/5)", "equivalent_wavevectors": 2, "frequency_cm-1": 23, "speed_km_per_s": 3.1, "lifetime_ps": 50, "percent_of_heat": 3.6}, {"branch": 3, "at": "q = (1/9, 0, −1/5)", "equivalent_wavevectors": 2, "frequency_cm-1": 43, "speed_km_per_s": 5.5, "lifetime_ps": 13, "percent_of_heat": 2.8}, {"branch": 3, "at": "q = (0, 1/7, 1/5)", "equivalent_wavevectors": 4, "frequency_cm-1": 70, "speed_km_per_s": 5.4, "lifetime_ps": 6.8, "percent_of_heat": 2.8}, {"branch": 1, "at": "q = (0, 0, 1/5)", "equivalent_wavevectors": 2, "frequency_cm-1": 25, "speed_km_per_s": 3.0, "lifetime_ps": 36, "percent_of_heat": 2.6}, {"branch": 1, "at": "q = (1/9, 0, 0)", "equivalent_wavevectors": 2, "frequency_cm-1": 25, "speed_km_per_s": 3.1, "lifetime_ps": 33, "percent_of_heat": 2.5}], "heat_capacity_weighted_anharmonic_linewidth_percent_of_frequency": 4.4, "cubic_forces_at_classical_thermal_displacements_percent_of_harmonic": 17, "four_phonon_percent_of_heat_carrying_phonons_scattering": 19, "tunnelling_percent_of_conductivity": 20}, "structure": {"cell": {"a": 5.609, "b": 5.832, "c": 9.799, "beta": 124.58}, "sites": [["Ca", "4e", 0.2692, 0.0585, 0.752], ["Bi", "2a", 0, 0, 0], ["In", "2d", 0.5, 0, 0.5], ["O", "4e", 0.1275, 0.0522, 0.246], ["O", "4e", 0.2544, 0.7022, 0.0651], ["O", "4e", 0.3628, 0.1935, 0.0591]], "relaxed_in": "r²SCAN", "starting_structure": "a calculated one from the Alexandria database"}, "ground_state": {"method": "r²SCAN", "program": "dft", "energy_above_hull_meV_per_atom": 0, "magnetic_order": "none"}, "notes_on_the_results": {"notes": ["The direction of the lowest principal value lies 1° from a.", "The conductivity would be 24% higher without four-phonon scattering, and unchanged in the relaxation-time approximation.", "Our own correction for the longest sound waves, which phono3py's mesh samples poorly, gives 16% of the conductivity.", "The grains' walls are taken to scatter every phonon. The conductivity in grains includes 0.57 W/(m K) of tunnelling, which was calculated again with the walls' scattering added to the modes' widths. The values by axis within one grain include tunnelling.", "Tunnelling isn't calculated again for the mean values without four-phonon scattering and with one isotope of each element, but is held at 0.57 W/(m K).", "By the fitted force constants, the lowest optical mode at Γ is 70 cm⁻¹, with 45% of its kinetic energy on Bi, 34% on O (19% on O3 and 13% on O2) and 11% on Ca; and the lowest mode of the waves that double the cell, at q = (0, 0, 1/2), is 58 cm⁻¹, moving the atoms mostly along a, with 47% of its kinetic energy on Bi, 21% on In, 21% on O and 12% on Ca. A mode can be low because its atoms are heavy, so these shares needn't show which atom is held most loosely.", "At 300 K its phonons are strongly damped. Heat then also shifts their frequencies, which is left out, and can change the value by a third or more.", "A separate calculation of its harmonic spectrum, by frozen waves, found no imaginary mode at its own wavevectors."]}, "run_times": {"this_property": ["Drawing of randomly displaced supercells: 2 s on 4 vCPUs (AMD EPYC).", "r²SCAN single point, 74 runs: from 10 s (60 atoms, 2×2×2 k-mesh) to 62 s (100 atoms, 12 k-points) on 16 vCPUs (AMD EPYC), summing to 22 min.", "r²SCAN DFPT permittivity and Born charges with their ground state (20 atoms, 60 k-points, further k-points of its own for the field's response): 62 s on 16 vCPUs (AMD EPYC).", "phono3py and FourPhonon, phonon Boltzmann transport with three-phonon scattering and randomly sampled four-phonon processes, after a fit of force constants to given forces (20 atoms, 315 three-phonon q-points): 6.7 min on 16 vCPUs (AMD EPYC).", "Together these used 8.0 vCPU-hours."]}}